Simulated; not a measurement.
{"formula": "Al5C3N", "space_group": "P6_3mc", "property": "second-order optical susceptibility", "method": {"name": "r²SCAN perturbation theory to third order, for the electrons at low frequency with the ions held", "program": "The DFT code, with our own scripts for the figures over directions", "known_error": "In our tests on CdTe, ZnGeP₂, GaAs and ZnO, whose gaps in r²SCAN are under 1.5 eV, the largest entries were 1.2, 1.2, 1.35 and 3.2 times those measured with infrared light (ZnO's by Zu et al., arXiv:2304.14532), and a smaller entry was far rougher."}, "notes": ["The response has local fields but no excitons, and keeps r²SCAN's own gap, which is about 1.2 eV on its k-mesh, though a mesh can miss the band edges.", "d is half of χ⁽²⁾, in Voigt's notation with x along a and z along c. Symmetry, and Kleinman's at low frequency, gives the entries that aren't listed, and all change sign in the inverted crystal.", "A powder's d is Kurtz and Perry's root mean square over orientations, which ignores phase matching. The largest d is a size, without its sign.", "Miller's ratio is the powder's d over the cube of the mean linear susceptibility.", "The remaining notes are on the crystal's structure and ground state.", "A real form can lie above another if it is made at high pressure or temperature. DFT can also misrank two forms, as r²SCAN puts rutile above anatase, and hcp Co above bcc.", "The gap in r²SCAN is typically 20 to 30% too narrow, by our tests."], "caution": "Some of these results are doubtful; see the notes after them.", "structure": {"cell": {"a": 3.289, "c": 21.682}, "sites": [["Al", "2a", 0, 0, 0], ["Al", "2a", 0, 0, 0.1883], ["Al", "2b", "1/3", "2/3", 0.0846], ["Al", "2b", "1/3", "2/3", 0.3028], ["Al", "2b", "1/3", "2/3", 0.8946], ["C", "2a", 0, 0, 0.0985], ["C", "2a", 0, 0, 0.3455], ["C", "2b", "1/3", "2/3", 0.9817], ["N", "2b", "1/3", "2/3", 0.218]], "relaxed_in": "r²SCAN", "starting_structure": "a measured one from the Crystallography Open Database"}, "values": {"powder_d_pm_per_V": 4.44, "largest_d_with_pump_and_harmonic_polarised_alike_pm_per_V": 5.03, "light_polarised_for_that_d": "at θ = 58° from z, at any φ", "d_pm_per_V": {"d31": 4.73, "d33": -2.48}, "refractive_indices_for_light_polarised": {"across c": 2.501, "along c": 2.636}, "miller_ratio_pm_per_V": 0.027}, "ground_state": {"method": "r²SCAN", "program": "dft", "energy_above_hull_meV_per_atom": 54, "magnetic_order": "none"}, "notes_on_the_results": {"notes": ["The k-points, the basis and the real-space grids leave an error of up to about 16% of the largest entry of χ⁽²⁾. That is the program's own bound, whose part from the k-points was 2 to 25 times the true error in our tests.", "The remaining notes are on the crystal's structure and ground state.", "Another structure of this formula, one from the Materials Project in space group P6_3/mmc, lies 8 meV per atom below the crystal."]}, "run_times": {"this_property": ["r²SCAN DFPT Raman tensors and χ⁽²⁾ with their ground state, 2 runs (18 atoms, 200-point k-mesh for the field's response in a reduced basis): 3.4 min (98 k-points) and 9.2 min (200 k-points) on 16 vCPUs (AMD EPYC)."]}}